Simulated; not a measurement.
{"formula": "YNiAl4", "space_group": "Cmcm", "property": "surface energy and work function", "of": {"face": "(0 1 0)", "terminations": ["2 Al, with Al at 1.19 Å beneath it as cut", "Al, with Y at 0.62 Å beneath it as cut"]}, "method": {"name": "r²SCAN on a slab", "program": "dft", "known_error": "In our r²SCAN tests, work functions were 0.2 eV too low on average and up to 0.7 (37 faces of 16 crystals), and five elements' mean surface energies within 21% of measurement; compounds' are untested."}, "notes": ["The surface stress is rough: in our test on one face of a metal, it went from 0.8 to 1.9 N/m with the mesh and the thickness.", "The cut breaks 22.5 Al–Al (2.86 to 2.94 Å) and 22.5 Y–Al (2.99 to 3.17 Å) bonds per nm², for the two new faces together.", "The slab's two sides differ, so its energy and stress are their means, and any pair of numbers is in the order of the terminations.", "The slab is bare and stoichiometric. A learned potential (PET-OMat) chose its cut and starting positions, from which r²SCAN relaxed it, with its middle held. A reconstruction may have been missed, and no other thickness was tried."], "values": {"mean_surface_energy_J_per_m2": 1.54, "work_function_eV": [4.11, 4.28], "mean_tensile_surface_stress_averaged_over_directions_N_per_m": 0.7, "outer_atoms_move_out_from_slab_middle_A": [{"Al": -0.19}, {"Al": 0.02}]}, "structure": {"cell": {"a": 4.042, "b": 15.369, "c": 6.586}, "sites": [["Y", "4c", 0, 0.3824, 0.25], ["Ni", "4c", 0, 0.7264, 0.25], ["Al", "4a", 0, 0, 0], ["Al", "4c", 0, 0.5772, 0.25], ["Al", "8f", 0, 0.1897, 0.0534]], "relaxed_in": "r²SCAN", "starting_structure": "a calculated one from the Materials Project", "slab": {"atoms": 24, "thickness_A": 15.4, "surface_cell": {"a": 4.04, "b": 6.59, "gamma": 90.0}}}, "ground_state": {"method": "r²SCAN", "program": "dft", "energy_above_hull_meV_per_atom": 0, "magnetic_order": "none"}, "notes_on_the_results": {"notes": ["Another cut of this face gives 1.42 J/m²."]}, "run_times": {"this_property": ["The learned potential PET-OMat, first guess at the structure, which DFT may not use (12 atoms): 9 s on 4 vCPUs (Intel Xeon).", "The learned potential PET-OMat, screening and relaxations of candidate slabs, 3 runs (at most 112 atoms): from 31 s (1 face) to 5.0 min (14 faces) on 16 vCPUs, summing to 6.5 min.", "r²SCAN relaxation in a fixed cell, 4 runs (cell with vacuum): from 24 s (24 atoms, 54 k-points, 4 steps) to 1.8 min (72 atoms, 18 k-points, 4 steps) on 16 vCPUs (AMD EPYC), summing to 3.9 min.", "r²SCAN single point, 8 runs: from 18 s (12 atoms, 1,134 k-points) to 65 s (72 atoms, 36 k-points, cell with vacuum) on 16 vCPUs (AMD EPYC), summing to 5.7 min.", "Together these used 4.3 vCPU-hours.", "These runs were for 4 cuts of its faces together."]}}